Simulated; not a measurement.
{"molecule": "WOI2", "what": "How diiodooxotungsten ionises, takes up an electron and breaks into ions, in the gas", "formula": "I2OW", "about": "Each species is calculated as one molecule in vacuum, in its lowest form found. Molecules are chosen to fill series, and some have never been made.", "series": ["The ions of MOI2, in the gas", "The ions of W(O)X2, in the gas", "The ions of WOₙI2, in the gas", "The ions of WOIₙ, in the gas", "Ions by the loss of O from MOI2, in the gas", "Ions by the loss of O from W(O)X2, in the gas", "Ions by the loss of O from WOIₙ, in the gas", "Ions by the loss of I from MOI2, in the gas", "Ions by the loss of X from W(O)X2, in the gas", "Ions by the loss of I from WOₙI2, in the gas"], "method": {"program": "PySCF 2.15.1, with density fitting. Our own code converges most of its orbitals, by direct minimisation, moves the atoms, and does some of its sums in a faster order.", "structures": "Relaxed in ωB97X-D3(BJ) and def2-TZVP (def2-SVP on C and H past 12 atoms), with core potentials beyond Kr, and with diffuse s and p functions for an anion. Differences of its forces gave the harmonic vibrations. Hirshfeld's charges and spins rest on spherical, spin-restricted Hartree–Fock atoms in their ground configurations, with fractional fillings.", "search": "A neutral's shapes, conformers and spins were searched with the learned potential OrbMol-v2, and then with DFT. Each ion was relaxed in its likely spins, first in def2-SVP, from the neutral's structure, from forms that the potential proposed and, with up to 8 atoms, from stretched and bent ones. It's the lowest form that any start reached, even if its bonds changed. Other isomers weren't searched for, and may lie lower.", "energies": "Differences of single points on those structures, with all electrons and scalar relativity (X2C), in x2c-TZVPPall with diffuse s, p and d functions (on H, x2c-TZVPall with a diffuse s). Each electronic state is the lowest found in ωB97X-D3(BJ), and the other methods start from it. Open shells are unrestricted, and so is a singlet where that was found to lower it. The main method is ωB97M-V, whose VV10 term is added after convergence, and B2GP-PLYP is a double hybrid. Each species has the spin that is lowest in ωB97M-V, unless all three other functionals put another lower. PBE0, and r²SCAN more so, tend to spread a hole or an extra electron too widely, which makes such ions too stable. An anion counts only if it holds its electron, in ωB97M-V and at its own structure, since the energy of one that doesn't depends on the basis.", "CCSD(T)": "On BHandHLYP's determinant of the same state, in x2c-QZVPPall with diffuse s to f functions (on H, x2c-TZVPPall with diffuse s and p). The empty orbitals are cut to the natural ones with fillings over about 10⁻⁴, and MP2 adds the rest. The valence is correlated, with the outer core of groups 1 to 12 and the filled d shell of groups 13 and 14. It isn't extrapolated to a complete basis.", "shared_terms": "Every method's value includes the same spin–orbit shift, from two-component X2C with Boettger's screening, in a split-valence basis, with 30% exact and 70% non-collinear Slater exchange, whose spin part is scaled where a transition metal's spin would otherwise change. In tests that scaling itself lowered a state by up to 0.14 eV (2% of an ionisation energy), and which states had it isn't recorded. The shift can also miss much of a degenerate level's lowering, which matters most in small radicals of heavy metals. Adiabatic values and thresholds are for 0 K, with the same unscaled zero-point energies. Vertical ones have none. An affinity is positive where the anion lies below the neutral.", "neutrals_whose_search_was_refined_in_PBE0-D3(BJ)_in_dft": ["WOI2", "WI2"]}, "checks_against_measurements": ["On 24 measured vertical ionisation energies of transition metals' compounds (d⁰ and d¹⁰ halides and oxides, metallocenes and two carbonyls), ωB97M-V is off by a mean of 0.22 eV (2.3%), which passes the limit of 5% that was set beforehand, as do its trends. It had no case like this one, so this counts as unchecked.", "On 23 measured adiabatic ionisation energies of transition metals' compounds (small oxides, carbonyls, Cp compounds and three monofluorides), ωB97M-V is off by a mean of 0.22 eV (2.9%), which passes the limit of 5% that was set beforehand, as do its trends. It had no case like this one, so this counts as unchecked.", "On 36 measured adiabatic electron affinities of transition metals' compounds (mostly oxides and carbonyls, with only two halides), ωB97M-V is off by a mean of 0.20 eV (9.8%), which passes the limit of 12% that was set beforehand, as do its trends. It had no case like this one, so this counts as unchecked.", "On 14 measured vertical detachment energies (two thirds of them of metal halides' closed-shell anions), ωB97M-V is off by a mean of 0.13 eV (2.7%), but that is too few to judge. It gave no value for 1 more. Its mean signed error is -2.0%, and its largest is 0.22 eV. Its differences between related molecules are 17% off, and 5 of the 5 that are clearly not zero have the right sign. The other methods' mean errors are PBE0-D3(BJ) 11.1% on 14, r²SCAN-D4 15.0% on 14, B2GP-PLYP-D3(BJ) 5.4% on 14, CCSD(T) 1.2% on 14.", "On 16 measured thresholds of dissociative ionisation (of halomethanes, three hydrides and three carbonyls), ωB97M-V is off by a mean of 0.25 eV (2.1%), which passes the limit of 3% that was set beforehand, as do its trends. It had no case like this one, so this counts as unchecked.", "Vertical affinities and the other thresholds have no check of their own."], "check_of_the_search": "120 of these molecules, of up to 25 atoms, were drawn at random and calculated again from other starts, with twice the search. Of 63 main-group ones, 59 kept their ionisation energies and adiabatic affinity within 0.05 eV (about 0.5% of an ionisation energy), and in 1 a value changed by over 0.2 eV or only one search found the ion. Of 57 with a transition metal, 54 kept their ionisation energies and adiabatic affinity within 0.05 eV (about 0.5% of an ionisation energy), and in none a value changed by over 0.2 eV or only one search found the ion.", "check_in_a_second_code": "Psi4 1.11 repeated ωB97M-V's single points for 56 small molecules drawn at random, from its own first guess and with no search for the electronic state. Of 99 adiabatic ionisation energies and affinities, 88 agree within 0.02 eV (about 0.2% of an ionisation energy, or 1% of an affinity), and 9 differ by over 0.1 eV. In 8 of those Psi4's total energies are the higher, as they would be if it stopped in a higher state. The median difference is 0.3 meV. ", "doubts": ["ωB97X-D3(BJ)'s bonds from iodine to heavy atoms are often 1 to 2% shorter than PBE0-D3(BJ)'s, and probably too short and stiff. We estimate that this lowers every method's vertical affinity and detachment energy by about 0.05 eV for each iodine, and by up to 0.3 eV (10 to 17%) in SnI4.", "Some of these results are doubtful; see the notes after them."], "ionisation": {"vertical_ionisation_energy": {"eV": {"ωB97M-V": 8.5, "PBE0-D3(BJ)": 8.28, "r²SCAN-D4": 8.08, "B2GP-PLYP-D3(BJ)": 8.03, "CCSD(T)": 8.13}, "agreement": "They agree on its sign, and span 0.47 eV (6% of ωB97M-V's).", "of_which_eV": {"spin–orbit": -0.04}}, "adiabatic_ionisation_energy": {"eV": {"ωB97M-V": 8.4, "PBE0-D3(BJ)": 8.21, "r²SCAN-D4": 8.04, "B2GP-PLYP-D3(BJ)": 7.97, "CCSD(T)": 8.14}, "agreement": "They agree on its sign, and span 0.43 eV (5% of ωB97M-V's).", "of_which_eV": {"zero-point": 0.01, "spin–orbit": -0.03}}, "the_ion's_relaxation_from_the_neutral's_structure_in_ωB97M-V_eV": -0.12, "the_orbital_that_is_emptied_in_ωB97M-V": {"percent_on": {"W 5d": 59, "I 5p": 39}, "rms_radius_Å": 2.0, "without_that_electron_it_is_a": "doublet"}}, "attachment": {"vertical_electron_affinity": {"eV": {"ωB97M-V": 2.09, "PBE0-D3(BJ)": 1.88, "r²SCAN-D4": 1.83, "B2GP-PLYP-D3(BJ)": 1.96, "CCSD(T)": 2.04}, "agreement": "They agree on its sign, and span 0.26 eV (12% of ωB97M-V's).", "of_which_eV": {"spin–orbit": -0.01}}, "adiabatic_electron_affinity": {"eV": {"ωB97M-V": 2.17, "PBE0-D3(BJ)": 1.96, "r²SCAN-D4": 1.91, "B2GP-PLYP-D3(BJ)": 2.06, "CCSD(T)": 2.16}, "agreement": "They agree on its sign, and span 0.26 eV (12% of ωB97M-V's).", "of_which_eV": {"zero-point": 0.0, "spin–orbit": -0.01}}, "anion's_vertical_detachment_energy": {"eV": {"ωB97M-V": 2.2, "PBE0-D3(BJ)": 1.99, "r²SCAN-D4": 1.93, "B2GP-PLYP-D3(BJ)": 2.06, "CCSD(T)": 2.14}, "agreement": "They agree on its sign, and span 0.27 eV (12% of ωB97M-V's).", "of_which_eV": {"spin–orbit": 0.0}}, "the_ion's_relaxation_from_the_neutral's_structure_in_ωB97M-V_eV": -0.08, "the_extra_electron's_orbital_in_the_relaxed_anion_in_ωB97M-V": {"percent_on": {"W 5d": 73, "W 6s": 24}, "rms_radius_Å": 1.6, "without_that_electron_it_is_a": "triplet"}}, "breaking": {"a_threshold_is": "The least energy that an electron has to bring, for two parts at rest in their lowest forms. An ion can appear later than that, since no barrier or rate of breaking is calculated, and attachment happens only at the molecule's resonances, which aren't calculated either. A negative threshold means that the step gives out energy. To break a bond into neutrals or an ion pair, an electron usually has to excite the molecule first, which can take several eV more than the energy given. Only the breaks that are listed were calculated, and another, such as one within a ligand or the loss of H2 or HX, may need less.", "breaks": [{"parts": [{"species": "WI2", "name": "tungsten diiodide", "spins": {"WI2": "quintet", "WI2⁺": "quartet", "WI2⁻": "sextet"}, "in_ωB97M-V_eV": {"adiabatic ionisation energy": 7.84, "adiabatic electron affinity": 2.35}}, {"species": "O", "name": "oxygen atom", "spins": {"O": "triplet", "O⁺": "quartet", "O⁻": "doublet"}, "in_ωB97M-V_eV": {"adiabatic ionisation energy": 13.79, "adiabatic electron affinity": 1.47}}], "thresholds": [{"bond dissociation energy at 0 K": "WOI2 → WI2 + O", "eV": {"ωB97M-V": 7.54, "PBE0-D3(BJ)": 7.46, "r²SCAN-D4": 7.79, "B2GP-PLYP-D3(BJ)": 7.91, "CCSD(T)": 7.68}, "agreement": "They agree on its sign, and span 0.45 eV (6% of ωB97M-V's).", "of_which_eV": {"zero-point": -0.09, "spin–orbit": 0.05}}, {"dissociative ionisation": "e⁻ + WOI2 → WI2⁺ + O + 2 e⁻", "eV": {"ωB97M-V": 15.38, "PBE0-D3(BJ)": 15.14, "r²SCAN-D4": 15.37, "B2GP-PLYP-D3(BJ)": 15.44, "CCSD(T)": 15.3}, "agreement": "They agree on its sign, and span 0.30 eV (2% of ωB97M-V's).", "of_which_eV": {"zero-point": -0.08, "spin–orbit": 0.03}, "dissociation_energy_of_WOI2⁺_into_these_in_ωB97M-V_eV": 6.98}, {"dissociative ionisation": "e⁻ + WOI2 → WI2 + O⁺ + 2 e⁻", "eV": {"ωB97M-V": 21.33, "PBE0-D3(BJ)": 21.29, "r²SCAN-D4": 21.48, "B2GP-PLYP-D3(BJ)": 21.56, "CCSD(T)": 21.19}, "agreement": "They agree on its sign, and span 0.37 eV (2% of ωB97M-V's).", "of_which_eV": {"zero-point": -0.09, "spin–orbit": 0.05}, "dissociation_energy_of_WOI2⁺_into_these_in_ωB97M-V_eV": 12.93}, {"dissociative attachment": "e⁻ + WOI2 → WI2⁻ + O", "eV": {"ωB97M-V": 5.19, "PBE0-D3(BJ)": 5.1, "r²SCAN-D4": 5.49, "B2GP-PLYP-D3(BJ)": 5.67, "CCSD(T)": 5.31}, "agreement": "They agree on its sign, and span 0.57 eV (11% of ωB97M-V's).", "of_which_eV": {"zero-point": -0.09, "spin–orbit": 0.16}, "dissociation_energy_of_WOI2⁻_into_these_in_ωB97M-V_eV": 7.37}, {"dissociative attachment": "e⁻ + WOI2 → WI2 + O⁻", "eV": {"ωB97M-V": 6.07, "PBE0-D3(BJ)": 6.09, "r²SCAN-D4": 6.3, "B2GP-PLYP-D3(BJ)": 6.53, "CCSD(T)": 6.29}, "agreement": "They agree on its sign, and span 0.46 eV (8% of ωB97M-V's).", "of_which_eV": {"zero-point": -0.09, "spin–orbit": 0.05}, "dissociation_energy_of_WOI2⁻_into_these_in_ωB97M-V_eV": 8.25}, {"ion pair": "e⁻ + WOI2 → WI2⁺ + O⁻ + e⁻", "eV": {"ωB97M-V": 13.91, "PBE0-D3(BJ)": 13.78, "r²SCAN-D4": 13.88, "B2GP-PLYP-D3(BJ)": 14.06, "CCSD(T)": 13.91}, "agreement": "They agree on its sign, and span 0.28 eV (2% of ωB97M-V's).", "of_which_eV": {"zero-point": -0.08, "spin–orbit": 0.03}}]}, {"parts": [{"species": "WOI", "name": "iodooxotungsten", "spins": {"WOI": "quartet", "WOI⁺": "triplet", "WOI⁻": "triplet"}, "in_ωB97M-V_eV": {"adiabatic ionisation energy": 8.24, "adiabatic electron affinity": 2.01}}, {"species": "I", "name": "iodine atom", "spins": {"I": "doublet", "I⁺": "triplet", "I⁻": "singlet"}, "in_ωB97M-V_eV": {"adiabatic ionisation energy": 10.32, "adiabatic electron affinity": 2.92}}], "thresholds": [{"bond dissociation energy at 0 K": "WOI2 → WOI + I", "eV": {"ωB97M-V": 3.28, "PBE0-D3(BJ)": 3.39, "r²SCAN-D4": 3.41, "B2GP-PLYP-D3(BJ)": 3.55, "CCSD(T)": 3.29}, "agreement": "They agree on its sign, and span 0.27 eV (8% of ωB97M-V's).", "of_which_eV": {"zero-point": -0.03, "spin–orbit": -0.24}}, {"dissociative ionisation": "e⁻ + WOI2 → WOI⁺ + I + 2 e⁻", "eV": {"ωB97M-V": 11.52, "PBE0-D3(BJ)": 11.57, "r²SCAN-D4": 11.54, "B2GP-PLYP-D3(BJ)": 11.58, "CCSD(T)": 11.44}, "agreement": "They agree on its sign, and span 0.14 eV (1% of ωB97M-V's).", "of_which_eV": {"zero-point": -0.02, "spin–orbit": -0.28}, "dissociation_energy_of_WOI2⁺_into_these_in_ωB97M-V_eV": 3.12}, {"dissociative ionisation": "e⁻ + WOI2 → WOI + I⁺ + 2 e⁻", "eV": {"ωB97M-V": 13.6, "PBE0-D3(BJ)": 13.75, "r²SCAN-D4": 13.79, "B2GP-PLYP-D3(BJ)": 13.82, "CCSD(T)": 13.54}, "agreement": "They agree on its sign, and span 0.28 eV (2% of ωB97M-V's).", "of_which_eV": {"zero-point": -0.03, "spin–orbit": -0.45}, "dissociation_energy_of_WOI2⁺_into_these_in_ωB97M-V_eV": 5.2}, {"dissociative attachment": "e⁻ + WOI2 → WOI⁻ + I", "eV": {"ωB97M-V": 1.26, "PBE0-D3(BJ)": 1.68, "r²SCAN-D4": 1.85, "B2GP-PLYP-D3(BJ)": 1.68, "CCSD(T)": 1.35}, "agreement": "They agree on its sign, and span 0.59 eV (47% of ωB97M-V's).", "of_which_eV": {"zero-point": -0.04, "spin–orbit": -0.28}, "dissociation_energy_of_WOI2⁻_into_these_in_ωB97M-V_eV": 3.44}, {"dissociative attachment": "e⁻ + WOI2 → WOI + I⁻", "eV": {"ωB97M-V": 0.35, "PBE0-D3(BJ)": 0.42, "r²SCAN-D4": 0.41, "B2GP-PLYP-D3(BJ)": 0.64, "CCSD(T)": 0.35}, "agreement": "They agree on its sign, and span 0.29 eV (83% of ωB97M-V's).", "of_which_eV": {"zero-point": -0.03, "spin–orbit": 0.07}, "dissociation_energy_of_WOI2⁻_into_these_in_ωB97M-V_eV": 2.53}, {"ion pair": "e⁻ + WOI2 → WOI⁺ + I⁻ + e⁻", "eV": {"ωB97M-V": 8.59, "PBE0-D3(BJ)": 8.6, "r²SCAN-D4": 8.54, "B2GP-PLYP-D3(BJ)": 8.66, "CCSD(T)": 8.51}, "agreement": "They agree on its sign, and span 0.15 eV (2% of ωB97M-V's).", "of_which_eV": {"zero-point": -0.02, "spin–orbit": 0.02}}]}], "notes": ["In ωB97M-V the lowest dissociative ionisation here is e⁻ + WOI2 → WOI⁺ + I + 2 e⁻, at 11.52 eV. It's the lowest in the other methods too.", "In ωB97M-V the lowest dissociative attachment here is e⁻ + WOI2 → WOI + I⁻, at 0.35 eV. It's the lowest in the other methods too."]}, "structures": [{"species": "WOI2", "spin": "triplet", "⟨S²⟩_in_ωB97M-V": 2.01, "spins_relaxed": ["singlet", "triplet"], "electronic_energies_of_other_low_spins_over_this_one_eV": {"singlet": {"ωB97M-V": 0.16, "PBE0-D3(BJ)": 0.23, "r²SCAN-D4": 0.11, "B2GP-PLYP-D3(BJ)": 0.16, "note": "This is a mixture of spins (⟨S²⟩ is 0.73 in ωB97M-V), so the pure singlet's gap may differ much."}}, "in_ωB97X-D3(BJ)": {"parts": [{"part": "W", "count": 1, "Hirshfeld_charge_e": 0.47, "Hirshfeld_spin": 1.83}, {"part": "O", "count": 1, "distances_Å": {"W–O": 1.67}, "Hirshfeld_charge_e": -0.28, "Hirshfeld_spin": -0.05}, {"part": "I", "count": 2, "distances_Å": {"W–I": 2.587}, "Hirshfeld_charge_e": -0.1, "Hirshfeld_spin": 0.11}], "angles_degrees": {"I–W–I": [124], "I–W–O": [118]}, "zero_point_energy_eV": 0.115, "harmonic_wavenumbers_cm⁻¹": "53 83 167 206 269 1085", "atoms_Å": "W 0.000 0.000 0.000; O 0.378 -1.624 0.091; I -2.374 0.645 -0.801; I 1.826 1.706 0.669"}}, {"species": "WOI2⁺", "spin": "doublet", "⟨S²⟩_in_ωB97M-V": 0.76, "spins_relaxed": ["doublet", "quartet"], "starts_relaxed": {"by the learned potential": 24, "by DFT": 9}, "in_ωB97X-D3(BJ)": {"parts": [{"part": "W", "count": 1, "Hirshfeld_charge_e": 0.7, "Hirshfeld_spin": 0.99}, {"part": "O", "count": 1, "distances_Å": {"W–O": 1.654}, "Hirshfeld_charge_e": -0.18, "Hirshfeld_spin": -0.02}, {"part": "I", "count": 2, "distances_Å": {"W–I": 2.496}, "Hirshfeld_charge_e": 0.24, "Hirshfeld_spin": 0.01}], "angles_degrees": {"I–W–I": [122], "I–W–O": [113]}, "zero_point_energy_eV": 0.126, "harmonic_wavenumbers_cm⁻¹": "43 96 207 242 317 1125", "atoms_Å": "W 0.000 0.000 0.000; O 0.333 -1.619 -0.068; I -2.427 0.493 -0.315; I 1.791 1.390 -1.045"}}, {"species": "WOI2⁻", "spin": "doublet", "⟨S²⟩_in_ωB97M-V": 0.76, "spins_relaxed": ["doublet", "quartet"], "electronic_energies_of_other_low_spins_over_this_one_eV": {"quartet": {"ωB97M-V": 0.32, "PBE0-D3(BJ)": 0.18, "r²SCAN-D4": 0.19, "B2GP-PLYP-D3(BJ)": 0.42}}, "starts_relaxed": {"by the learned potential": 40, "by DFT": 16}, "in_ωB97X-D3(BJ)": {"parts": [{"part": "W", "count": 1, "Hirshfeld_charge_e": 0.02, "Hirshfeld_spin": 0.89}, {"part": "O", "count": 1, "distances_Å": {"W–O": 1.681}, "Hirshfeld_charge_e": -0.38, "Hirshfeld_spin": -0.03}, {"part": "I", "count": 2, "distances_Å": {"W–I": 2.635}, "Hirshfeld_charge_e": -0.32, "Hirshfeld_spin": 0.07}], "angles_degrees": {"I–W–I": [132], "I–W–O": [114]}, "zero_point_energy_eV": 0.111, "harmonic_wavenumbers_cm⁻¹": "49 100 164 175 245 1051", "atoms_Å": "W 0.000 0.000 0.000; O 0.348 -1.632 0.202; I -2.431 0.476 -0.897; I 1.988 1.607 0.640"}}], "notes_on_the_results": {"doubts": ["ωB97M-V is 0.37 eV from CCSD(T) for the vertical ionisation energy, so the main value is unsure.", "CCSD(T) is unsure, since its triples move it by 0.71 eV for e⁻ + WOI2 → WI2⁻ + O (and over 0.6 eV for 2 more thresholds).", "The spin–orbit shift, which is only rough for a transition metal's ions, is 0.45 eV for e⁻ + WOI2 → WOI + I⁺ + 2 e⁻.", "The methods disagree on the spin of WOI⁻: the singlet is lower in r²SCAN-D4, by up to 0.04 eV. The relaxed WOI⁻ is taken as the triplet in every method."]}, "run_times": ["ωB97X-D3(BJ) relaxations of a neutral species, with its vibrations, and its single points in four functionals and with spin–orbit coupling, and its ions at that structure, its Hartree–Fock orbitals and its dipole in small fields, in PySCF, 2 runs (3 to 4 atoms): 636 to 1,329 s each on 8 vCPUs (AMD EPYC).", "CCSD(T) in a quadruple-zeta basis, in PySCF, 6 runs (4 atoms): 429 to 855 s each on 16 vCPUs (AMD EPYC).", "search over the ions' shapes, conformers and spins, with the learned potential OrbMol-v2, 3 runs (3 to 4 atoms): 25 to 28 s each on 4 vCPUs (AMD EPYC).", "ωB97X-D3(BJ) relaxations of a cation, with its vibrations, and its single points in four functionals and with spin–orbit coupling, in PySCF, 2 runs (3 to 4 atoms): 540 to 794 s each on 8 vCPUs (AMD EPYC).", "ωB97X-D3(BJ) relaxations of an anion, with its vibrations, and its single points in four functionals and with spin–orbit coupling, in PySCF, 2 runs (3 to 4 atoms): 1,145 to 1,374 s each on 8 vCPUs (AMD EPYC).", "CCSD(T) in a quadruple-zeta basis, in PySCF, 12 runs (3 atoms): 158 to 520 s each on 8 vCPUs (AMD EPYC, Intel Xeon).", "ωB97X-D3(BJ) relaxations of a neutral species, with its vibrations, and its single points in four functionals and with spin–orbit coupling, and its ions at that structure, its Hartree–Fock orbitals and its dipole in small fields, in PySCF, 3 runs (1 to 3 atoms): 36 to 788 s each on 4 vCPUs (AMD EPYC).", "CCSD(T) in a quadruple-zeta basis, in PySCF, 6 runs (1 atoms): 5 to 45 s each on 4 vCPUs (AMD EPYC).", "ωB97X-D3(BJ) relaxations of a cation, with its vibrations, and its single points in four functionals and with spin–orbit coupling, in PySCF, 3 runs (1 to 3 atoms): 7 to 594 s each on 4 vCPUs (AMD EPYC, Intel Xeon).", "ωB97X-D3(BJ) relaxations of an anion, with its vibrations, and its single points in four functionals and with spin–orbit coupling, in PySCF, 3 runs (1 to 3 atoms): 10 to 894 s each on 4 vCPUs (AMD EPYC).", "search over shapes, conformers and spins, with the learned potential OrbMol-v2 (3 atoms): 13 s on 4 vCPUs (Intel Xeon)."]}